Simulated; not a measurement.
{"formula": "Sm2S3", "space_group": "Pnma", "property": "relaxed structure and formation energy", "method": {"name": "r²SCAN", "program": "our DFT code", "known_error": "On compounds of trivalent lanthanides with 4f in the core in our tests, it missed measured volumes by 1.5% and five formation enthalpies by 0.1 eV per atom on average. Its competing phases and elements may have used any of our builds. Put on one zero, their energies agreed within 0.13 meV per atom in nine of ten, but about one magnetic run in fifty ended in another state."}, "notes": ["A learned potential took the relaxation's first steps, and DFT finished it. No distortion of lower symmetry was looked for, except any that an order of spins or orbitals brings, so the crystal may be unstable against one.", "The hull is built from a list of measured and predicted phases of these elements, in the same method. Most of those were relaxed by a learned potential and then loosely by DFT, which in a few left the potential's cell as it was.", "A label such as Sm1 counts that element's sites, in the structure's order.", "Sm is calculated as trivalent, with its 4f electrons held in the core, so their moment and levels are left out. Its PAW file is pslibrary's, regenerated with an added f projector that was set by agreement with VASP."], "structure": {"cell": {"a": 7.426, "b": 3.986, "c": 15.479}, "sites": [["Sm", "4c", 0.143, 0.25, 0.2043], ["Sm", "4c", 0.2652, 0.25, 0.9565], ["S", "4c", 0.0099, 0.25, 0.3916], ["S", "4c", 0.1482, 0.25, 0.7813], ["S", "4c", 0.3749, 0.25, 0.5675]], "relaxed_in": "r²SCAN", "before_relaxation": {"source": "a calculated one from the Materials Project", "space_group": "Pnma", "cell": {"a": 7.435, "b": 3.988, "c": 15.474}, "sites": [["Sm", "4c", 0.1433, 0.25, 0.2043], ["Sm", "4c", 0.2655, 0.25, 0.9563], ["S", "4c", 0.0098, 0.25, 0.3914], ["S", "4c", 0.148, 0.25, 0.7813], ["S", "4c", 0.3747, 0.25, 0.5673]]}}, "values": {"formation_energy_eV_per_atom": -2.397, "energy_above_hull_meV_per_atom": 0, "band_gap_eV": 1.06, "gap_is_direct": true, "least_direct_gap_eV": 1.06, "density_g_per_cm3": 5.75, "volume_Å3_per_atom": 22.91, "magnetic_order_without_4f_moments": "none", "dimensions_of_bonding": 3, "is_polar": false, "nearest_neighbours_Å": {"Sm–S": 2.79}, "neighbours": {"Sm1": "8 S at 2.79 to 3.10 Å", "Sm2": "7 S at 2.79 to 2.97 Å", "S1": "5 Sm at 2.79 to 3.10 Å", "S2": "5 Sm (2 at 2.79, 1 at 2.85 and 2 at 2.95 Å)", "S3": "5 Sm (2 at 2.83, 2 at 2.91 and 1 at 2.92 Å)"}, "shortest_distances_of_other_pairs_Å": {"Sm–Sm": 3.94}, "lowest_mixture_of_other_formulas": [{"formula": "Sm15S22", "space_group": "C2/m", "share_of_atoms": 0.911, "formation_energy_eV_per_atom": -2.377, "structure_is_by_analogy": true}, {"formula": "Sm10S19", "space_group": "P4_2/n", "share_of_atoms": 0.089, "formation_energy_eV_per_atom": -2.097, "structure_is_from": "the Materials Project"}], "energy_above_that_mixture_meV_per_atom": -45}, "measured": ["Measured: band gap 1.71 eV (orthorhombic).", "Measured: density 5.87 g/cm³ (type A).", "Measured: density 5.8 g/cm³ (α, x-ray).", "Measured: density 5.84 g/cm³ (orthorhombic).", "Measured on Sm2S3 (phase not stated): formation enthalpy -1058 kJ/mol, or -2.193 eV/atom (298.15 K).", "Measured on Sm2S3 (phase not stated): formation enthalpy -1058 kJ/mol (298.15 K)."], "notes_on_the_results": {"notes": ["Through its 8 S, Sm1 shares faces with 5 Sm, edges with 4 Sm, and corners with 9 Sm. Through its 7 S, Sm2 shares a face with 1 Sm, edges with 10 Sm, and corners with 5 Sm.", "The formation energy is relative to rhombohedral Sm (with weak antiferromagnetic 5d moments in r²SCAN; another order or stacking of that metal may lie slightly lower) and orthorhombic S₈.", "Learned potentials relaxed some other structures of this formula and put them higher, and DFT didn't calculate them, so one may still be lower. The nearest are in space groups P2_1/m, I-42d and Ia-3, and are estimated to lie about 20, 20 and 30 meV per atom higher.", "The relaxed crystal is itself among the listed phases, one from the Materials Project, and the Materials Project or the COD lists a sample in its space group.", "Formation energies here have false steps from one lanthanide to the next. The energy above the hull mostly cancels these steps. These calculations overstate the lanthanides' contraction. In our r²SCAN tests against measured cells, insulators' volumes were typically 2% too large with Pr or Nd and 1 to 2% too small with Dy to Tm, against 0.5% too large with Y, La or Lu. Sm's empty 4f level may really lie below the conduction band, and narrow the gap.", "No moments survive from a start with parallel spins.", "The band gap is direct, at Γ.", "At its size, the gap in r²SCAN is typically 20 to 40% too narrow, by our tests, and can be under half the real one."]}, "run_times": {"relaxation_and_ground_state": ["The learned potential PET-OMat, first guess at the structure, which DFT may not use (20 atoms): 10 s on 4 vCPUs (AMD EPYC).", "Our DFT code, r²SCAN single point, 2 runs (20 atoms): 19 s (24 k-points, spin-polarised) and 37 s (100 k-points) on 4 vCPUs (AMD EPYC).", "Our DFT code, r²SCAN relaxation (20 atoms, 40 k-points, 6 steps): 14 s on 16 vCPUs (AMD EPYC).", "Our DFT code, r²SCAN single point with band energies (20 atoms, 24 k-points, bands at 44 k-points): 9 s on 16 vCPUs (AMD EPYC).", "Our DFT code, r²SCAN single point with band energies, 2 runs (20 atoms, 24 k-points): 14 s (bands at 7 k-points) and 18 s (bands at 15 k-points) on 4 vCPUs (AMD EPYC).", "Together these used 13 vCPU-minutes."]}}